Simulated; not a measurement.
{"formula": "SrYF5", "space_group": "P4/mmm", "property": "orbital make-up of the electronic states", "method": {"name": "r²SCAN, with Löwdin's projections of the states", "program": "our DFT code", "known_error": "In our tests on 61 crystals, our DFT code and VASP agreed within 0.05 eV on a centre and 1 point on a share nine times in ten, but another choice of orbitals often changes a share by 10 to 60% of itself, and typically moves a centre by 0.1 eV, or by 0.3 for an early metal's d and 0.7 for a metal's p."}, "notes": ["Our DFT code projects the states on free atoms' orbitals, made orthogonal by Löwdin's method, and our own script averages over energy, so counts and shares are approximate.", "A shell's centre is the mean energy of the middle 80% of its filled states, over all its element's atoms, and its marks are the means around their 10% and 90% points. Its count includes its share of the bonds, so a formally empty shell has one too.", "What a shell has below the lowest energy that is counted, as in the 2s bands of N, O and F, is left out, so its count can be short.", "Energies are from the valence-band top, and states are counted down to −12 eV. A shell may have gaps between its marks, so its centre is a mean and needn't be a level. Weight in a distant band can pull a mark far out, and the centre too.", "The shares of the highest filled and the lowest empty state are means over any states that are degenerate with them. Those within 0.3 eV can differ, since a flatter band nearby can outweigh that state.", "The rest of the states lies in shells that aren't named, such as most elements' outer s, or in no orbital, as between the atoms. Most metals' empty p shells aren't projected on, so their neighbours' counts and shares take in part of that weight.", "The empty d shell of Sr is projected on for the shares, and not for the counts.", "The d shells of Sr and Y are wide enough to take in part of the neighbours' states, so their weight in the filled states can be too high.", "The remaining notes are on the crystal's structure and ground state.", "The gap of a halide in r²SCAN is typically 25 to 35% too narrow, by our tests."], "caution": "The crystal's structure or ground state is in some doubt; see the notes after the results.", "structure": {"cell": {"a": 3.796, "c": 6.307}, "sites": [["Sr", "1a", 0, 0, 0], ["Y", "1d", 0.5, 0.5, 0.5], ["F", "1c", 0.5, 0.5, 0], ["F", "4i", 0, 0.5, 0.3025]], "relaxed_in": "r²SCAN", "starting_structure": "a calculated one from the Alexandria database"}, "values": {"filled_shells": {"Y 4d": {"electrons_per_atom": 0.9, "centre_eV": -3.37, "lower_mark_eV": -3.9, "upper_mark_eV": -2.0}, "F 2p": {"electrons_per_atom": 5.7, "centre_eV": -2.18, "lower_mark_eV": -3.6, "upper_mark_eV": -0.4}}, "shares_within_0.3_eV_of_the_valence_band_top_percent": {"F 2p": 97, "Y 4d": 1, "Sr 4d": 1, "the rest": 1}, "shares_within_0.3_eV_of_the_conduction_band_bottom_percent": {"Y 4d": 77, "F 2p": 14, "Sr 4d": 1, "the rest": 8}, "shares_of_the_highest_filled_state_percent": {"F 2p": 99, "Sr 4d": 1, "the rest": 1}, "shares_of_the_lowest_empty_state_percent": {"Y 4d": 51, "F 2p": 7, "Sr 4d": 5, "the rest": 36}}, "ground_state": {"method": "r²SCAN", "program": "our DFT code", "energy_above_hull_meV_per_atom": 59, "magnetic_order": "none"}, "notes_on_the_results": {"notes": ["The remaining notes are on the crystal's structure and ground state.", "Another structure of this formula, one built by analogy with a form of BaYF₅, in space group C2/c, lies 43 meV per atom below the crystal."]}, "run_times": {"this_property": ["Our DFT code, r²SCAN single point with density of states, 2 runs (7 atoms, 196 k-points, 2,025-point k-mesh for the density of states): 10 to 14 s each on 4 vCPUs (AMD EPYC).", "Of these, the runs added for the analysis of the shells (methods run: r²SCAN) used 40 vCPU-seconds.", "Of these, the runs added for the analysis of the band edges (methods run: r²SCAN) used 56 vCPU-seconds.", "A calculation may also rest on runs that weren't added for it."]}}